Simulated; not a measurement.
{"material": "amorphous SiO₂/largely crystalline HfO₂ with an oxide layer of 50% Ba and 50% Tl, at 10.9×10¹⁴ cations/cm²", "family": "thinner and thicker dipole layers between amorphous silica and largely crystalline hafnia", "design": {"dopant": "Tl", "codopant": "Ba", "share": 50, "cations": 12}, "added_cations_1e14_per_cm2": {"Ba": 5.44, "Tl": 5.44}, "method": "Learned potentials made this structure. NEP89 quenched the two films, and PET-MAD relaxed them, and then, with every mass set to 25 u, melted the middle of the stack at 5000 K, held it at 3200 K for 4.5 ps, cooled it to 1400 K in 9 ps and then to 100 K, and relaxed it. r²SCAN at 500 eV (PAW, Γ point, dipole correction) then relaxed it for up to 12 steps, towards 0.12 eV/Å. Atoms tagged 0 stayed where the potentials put them, and those tagged 2 moved as one body. The undoped stacks' and crystalline oxides' values were calculated beforehand in the DFT code, with the same PAW files. A threshold shift is the vacuum step of a blank, which is the same stack with a layer of HfO₂, less this stack's. The blank's layer has as many cations as this one. What HSE06 adds to the blank is taken from a blank with eight. No cell was tested for whether bonds still join the silica to the hafnia.", "check_against_measurements": "At this dose the method failed its check. With La, Al and Y, mean shifts from the blank were 0.37 V off, where predicting no shift gives 0.29, though the three came out in the measured order. From the stack with no layer, which wasn't the check's zero, they were 0.20 V off. The measured values were interpolated or scaled from other doses, and the other elements and quantities are unchecked at this one. No measured shift was compared for Ba. No measured shift was compared for Tl.", "limits": "There is no silicon channel, gate metal or fixed charge, and the layer was put at the interface by hand. The potentials have no explicit long-range electrostatics. PET-MAD's energies favour large dipoles more than r²SCAN's do, so it probably exaggerates differences between layers. The slab's free faces can set its gap. The melt's height is fixed by an assumed volume for each oxide, which the added thickness mostly repeats.", "note": "This is one small glass. Its step scatters from glass to glass by 0.6 to 1.2 V, depending on the layer, so only the mean of many is a prediction. A state's shares are as the DFT code divides it among the atoms, and another division would give other shares.", "zero_of_the_shifts": "The blank only adds HfO₂ to HfO₂, which should shift nothing, yet its vacuum step lies 0.41 ± 0.05 V from that of the stack with no layer, for an unknown cause. So the zero of these shifts is unsure by about that much, and those from the blank were mostly more negative than the measured ones.", "threshold_shift_of_all_cells_V": {"mean": -1.543, "standard_error": 0.081, "cells": 124, "mean_from_the_stack_with_no_layer": -1.138}, "r2SCAN": {"vacuum_step_hafnia_less_silica_eV": 0.025, "slab_gap_eV": 3.408, "highest_filled_state_shares": {"Si": 0.01, "O": 0.59, "Hf": 0.02, "Tl": 0.36, "Ba": 0.02}, "lowest_empty_state_shares": {"Si": 0.0, "O": 0.27, "Hf": 0.02, "Tl": 0.55, "Ba": 0.16}, "threshold_shift_V": -1.689, "largest_force_left_eV_per_angstrom": 0.12, "dopants": {"Ba": {"effective_coordination_number": 5.62, "oxygen_bond_angstrom": 2.694, "share_of_its_oxygens_on_Si": 0.58, "share_of_its_oxygens_on_Hf": 0.42}, "Tl": {"effective_coordination_number": 4.31, "oxygen_bond_angstrom": 2.644, "share_of_its_oxygens_on_Si": 0.64, "share_of_its_oxygens_on_Hf": 0.36}}, "Si_O_Si_bridges": 43, "oxygens_on_one_Si": 10, "O_O_bonds": 0}, "structure_from_the_learned_potentials": {"cell_angstrom": [10.5, 10.5, 31.0], "elements": "Si O O Si O O O O O O O O O O Si O O O O Si O Si O Si O O O Si O O Si O Si Si O O O O O Si O O Si Si Si Si Si O O O O O O Si Si O O O Si Si Si Si O O O O O O Si Si O O O O O Hf O O Hf Hf O O O Hf Hf O Hf O Hf O O Hf O O O O O O O O O O Hf Hf O Hf O Hf Hf Hf O O Hf O O O O O O O O Hf O O O O O O Hf O O Hf O Hf Hf O Hf O Hf Hf Hf O O O O O O O Tl Tl Ba Ba Tl O Tl Tl Tl O Ba Ba O O O Ba Ba", "tags": "011000001100101101111111010100100110011011101011111001101100001100000110122221121212221222111222221221211121111121112211121121211222111122212122111111111111111111111", "positions_angstrom": [[5.218, 5.362, 8.032], [0.871, 6.6, 12.308], [8.444, 1.567, 10.879], [4.324, 3.213, 6.143], [1.137, 1.319, 5.959], [6.629, 0.207, 6.161], [0.399, 10.289, 8.113], [4.559, 6.758, 7.473], [4.179, 3.806, 11.206], [6.844, 9.256, 15.157], [2.836, 3.386, 5.501], [2.194, 7.564, 6.689], [10.217, 5.704, 10.117], [7.838, 1.337, 8.278], [1.516, 2.065, 9.193], [7.956, 6.562, 9.282], [4.456, 1.588, 6.272], [8.858, 9.155, 9.442], [4.209, 6.363, 11.925], [7.433, 1.608, 12.128], [5.29, 5.458, 9.607], [3.872, 10.278, 9.245], [2.614, 0.844, 9.174], [6.921, 4.411, 13.319], [0.028, 6.51, 5.54], [5.925, 1.523, 11.542], [10.154, 7.907, 7.694], [10.462, 7.058, 11.119], [5.563, 3.87, 5.267], [4.366, 4.037, 7.565], [6.459, 0.09, 14.378], [4.326, 9.26, 6.32], [7.028, 4.199, 5.969], [8.966, 5.314, 9.093], [8.959, 7.571, 11.471], [3.38, 8.829, 8.685], [7.637, 2.713, 6.177], [4.255, 10.104, 10.794], [3.693, 4.341, 15.998], [1.472, 2.885, 6.237], [6.477, 5.033, 11.866], [6.562, 8.405, 10.682], [4.696, 0.575, 11.988], [0.607, 7.782, 6.371], [2.905, 3.025, 11.814], [0.201, 0.11, 6.492], [7.957, 7.974, 10.17], [7.648, 2.987, 12.958], [7.62, 0.426, 13.223], [5.564, 4.092, 14.18], [3.414, 1.535, 12.302], [1.792, 2.91, 7.829], [9.182, 0.542, 6.18], [5.002, 5.211, 11.187], [8.763, 2.153, 9.398], [9.522, 5.233, 7.59], [7.907, 5.396, 14.077], [1.858, 2.912, 10.545], [10.381, 8.952, 8.926], [7.81, 1.194, 6.677], [5.103, 0.162, 6.713], [3.623, 8.076, 7.259], [8.469, 3.78, 9.431], [10.38, 1.957, 9.241], [5.194, 0.178, 8.321], [0.514, 9.245, 5.656], [6.644, 5.122, 7.264], [0.252, 3.848, 5.764], [9.777, 5.136, 6.003], [5.184, 4.855, 15.649], [2.23, 3.694, 13.084], [8.309, 4.967, 5.281], [0.257, 1.928, 21.677], [5.422, 8.515, 23.908], [5.423, 5.796, 23.724], [1.925, 7.05, 25.306], [1.924, 5.797, 23.724], [8.845, 2.056, 19.934], [8.952, 5.991, 21.522], [5.42, 1.795, 25.297], [7.202, 7.074, 21.726], [3.67, 0.502, 25.662], [3.63, 9.891, 22.085], [7.171, 9.633, 24.194], [0.172, 4.388, 24.212], [1.919, 3.27, 23.915], [3.613, 8.88, 20.276], [7.169, 2.942, 25.732], [8.919, 1.795, 25.3], [8.922, 3.273, 23.919], [6.662, 8.198, 18.419], [0.076, 3.292, 20.194], [7.205, 9.902, 22.054], [7.171, 8.197, 25.728], [1.915, 0.546, 23.711], [8.926, 5.801, 23.73], [8.919, 0.548, 23.711], [1.924, 8.517, 23.908], [0.094, 9.864, 22.03], [0.17, 2.942, 25.733], [5.42, 0.544, 23.71], [1.578, 4.644, 19.925], [3.672, 4.385, 24.204], [1.996, 0.889, 21.713], [0.125, 4.563, 22.05], [5.525, 5.808, 21.58], [3.674, 8.198, 25.727], [1.773, 5.819, 21.528], [7.248, 3.322, 20.418], [2.005, 0.332, 18.092], [4.917, 7.4, 20.578], [5.851, 4.751, 19.943], [5.423, 7.049, 25.307], [6.316, 4.531, 16.761], [3.646, 5.032, 21.997], [7.198, 1.952, 21.943], [7.169, 0.5, 25.667], [3.675, 5.754, 25.679], [5.468, 9.916, 20.172], [1.028, 2.002, 18.902], [8.94, 4.582, 19.995], [3.673, 9.633, 24.19], [7.245, 4.576, 22.099], [2.088, 7.518, 20.385], [7.173, 5.754, 25.684], [0.134, 7.093, 21.818], [8.923, 8.52, 23.916], [8.821, 9.875, 20.079], [8.884, 0.726, 21.596], [5.422, 3.269, 23.913], [0.18, 5.754, 25.687], [1.919, 1.795, 25.299], [5.87, 2.005, 19.757], [5.453, 0.9, 21.514], [7.171, 8.53, 20.313], [8.995, 7.394, 19.957], [0.174, 9.635, 24.192], [0.167, 0.5, 25.667], [8.925, 7.052, 25.312], [0.134, 8.608, 20.345], [7.172, 4.387, 24.209], [1.893, 10.178, 20.157], [3.67, 2.943, 25.728], [0.177, 8.198, 25.726], [1.429, 0.178, 16.2], [3.632, 1.916, 21.376], [5.1, 10.272, 13.351], [3.547, 1.434, 17.569], [0.792, 8.532, 16.148], [7.934, 2.951, 15.955], [3.768, 3.527, 18.946], [7.657, 6.88, 16.599], [9.242, 0.457, 17.902], [0.405, 9.177, 18.343], [4.327, 6.893, 17.89], [10.216, 4.182, 12.625], [2.288, 5.722, 9.467], [5.19, 6.46, 15.313], [3.247, 1.942, 15.102], [5.716, 0.109, 17.687], [3.464, 9.271, 18.297], [0.695, 8.217, 10.13], [6.043, 1.331, 15.292], [2.749, 6.099, 13.976], [6.411, 7.658, 13.045]]}, "structure_after_r2SCAN": {"cell_angstrom": [10.5, 10.5, 31.0], "elements": "Si O O Si O O O O O O O O O O Si O O O O Si O Si O Si O O O Si O O Si O Si Si O O O O O Si O O Si Si Si Si Si O O O O O O Si Si O O O Si Si Si Si O O O O O O Si Si O O O O O Hf O O Hf Hf O O O Hf Hf O Hf O Hf O O Hf O O O O O O O O O O Hf Hf O Hf O Hf Hf Hf O O Hf O O O O O O O O Hf O O O O O O Hf O O Hf O Hf Hf O Hf O Hf Hf Hf O O O O O O O Tl Tl Ba Ba Tl O Tl Tl Tl O Ba Ba O O O Ba Ba", "tags": "011000001100101101111111010100100110011011101011111001101100001100000110122221121212221222111222221221211121111121112211121121211222111122212122111111111111111111111", "positions_angstrom": [[5.218, 5.362, 8.032], [0.878, 6.628, 12.28], [8.451, 1.546, 10.876], [4.324, 3.213, 6.143], [1.137, 1.319, 5.959], [6.629, 0.207, 6.161], [0.399, 10.289, 8.113], [4.559, 6.758, 7.473], [4.243, 3.75, 11.195], [6.843, 9.234, 15.149], [2.836, 3.386, 5.501], [2.194, 7.564, 6.689], [10.204, 5.714, 10.126], [7.838, 1.337, 8.278], [1.526, 2.084, 9.199], [7.954, 6.556, 9.268], [4.456, 1.588, 6.272], [8.848, 9.149, 9.42], [4.207, 6.311, 11.881], [7.443, 1.592, 12.133], [5.334, 5.437, 9.606], [3.872, 10.289, 9.246], [2.616, 0.845, 9.159], [6.989, 4.407, 13.322], [0.028, 6.51, 5.54], [5.937, 1.494, 11.545], [10.154, 7.907, 7.694], [10.417, 7.06, 11.117], [5.563, 3.87, 5.267], [4.366, 4.037, 7.565], [6.448, 0.077, 14.393], [4.326, 9.26, 6.32], [7.028, 4.199, 5.969], [8.973, 5.311, 9.096], [8.922, 7.583, 11.462], [3.38, 8.829, 8.685], [7.637, 2.713, 6.177], [4.239, 10.1, 10.796], [3.724, 4.397, 15.944], [1.472, 2.885, 6.237], [6.512, 5.029, 11.874], [6.53, 8.401, 10.638], [4.7, 0.562, 11.996], [0.607, 7.782, 6.371], [2.942, 3.021, 11.813], [0.201, 0.11, 6.492], [7.933, 7.975, 10.141], [7.687, 2.979, 12.931], [7.619, 0.421, 13.241], [5.656, 4.08, 14.206], [3.426, 1.529, 12.319], [1.792, 2.91, 7.829], [9.182, 0.542, 6.18], [5.051, 5.155, 11.185], [8.768, 2.149, 9.403], [9.522, 5.233, 7.59], [7.993, 5.406, 14.035], [1.88, 2.892, 10.564], [10.381, 8.952, 8.926], [7.81, 1.194, 6.677], [5.103, 0.162, 6.713], [3.623, 8.076, 7.259], [8.468, 3.776, 9.429], [10.387, 1.962, 9.246], [5.194, 0.178, 8.321], [0.514, 9.245, 5.656], [6.644, 5.122, 7.264], [0.252, 3.848, 5.764], [9.777, 5.136, 6.003], [5.217, 4.922, 15.616], [2.285, 3.729, 13.072], [8.309, 4.967, 5.281], [0.05, 2.02, 21.692], [5.192, 8.61, 23.948], [5.193, 5.89, 23.763], [1.695, 7.145, 25.345], [1.694, 5.891, 23.763], [8.614, 2.148, 19.984], [8.722, 6.08, 21.567], [5.19, 1.89, 25.337], [6.967, 7.172, 21.754], [3.44, 0.596, 25.701], [3.398, 9.975, 22.114], [6.941, 9.727, 24.234], [-0.058, 4.482, 24.251], [1.689, 3.365, 23.955], [3.384, 8.975, 20.299], [6.938, 3.037, 25.771], [8.689, 1.89, 25.339], [8.692, 3.368, 23.958], [6.475, 8.294, 18.436], [-0.158, 3.387, 20.221], [6.985, 9.993, 22.081], [6.941, 8.291, 25.767], [1.685, 0.641, 23.75], [8.696, 5.896, 23.77], [8.688, 0.643, 23.75], [1.694, 8.612, 23.947], [-0.115, 9.959, 22.064], [-0.06, 3.036, 25.772], [5.19, 0.639, 23.749], [1.336, 4.748, 19.953], [3.442, 4.48, 24.244], [1.771, 0.959, 21.758], [-0.107, 4.656, 22.08], [5.292, 5.902, 21.619], [3.443, 8.293, 25.766], [1.541, 5.907, 21.57], [7.022, 3.41, 20.468], [1.835, 0.468, 18.121], [4.668, 7.466, 20.573], [5.635, 4.854, 19.976], [5.193, 7.143, 25.346], [6.34, 4.673, 16.752], [3.416, 5.124, 22.017], [6.968, 2.042, 21.992], [6.938, 0.595, 25.706], [3.445, 5.848, 25.718], [5.249, 9.991, 20.217], [0.775, 2.092, 18.893], [8.71, 4.678, 20.03], [3.443, 9.728, 24.23], [7.012, 4.673, 22.134], [1.866, 7.611, 20.441], [6.943, 5.848, 25.724], [-0.096, 7.189, 21.857], [8.693, 8.614, 23.956], [8.612, 9.97, 20.118], [8.666, 0.824, 21.639], [5.192, 3.364, 23.952], [-0.05, 5.849, 25.727], [1.688, 1.89, 25.338], [5.649, 2.088, 19.804], [5.228, 0.98, 21.561], [6.973, 8.629, 20.366], [8.775, 7.484, 19.998], [-0.056, 9.73, 24.232], [-0.063, 0.595, 25.707], [8.695, 7.146, 25.352], [-0.068, 8.69, 20.397], [6.942, 4.482, 24.249], [1.664, 10.272, 20.172], [3.44, 3.037, 25.767], [-0.053, 8.292, 25.766], [1.333, 0.238, 16.227], [3.4, 1.994, 21.399], [5.108, 10.242, 13.343], [3.379, 1.566, 17.634], [0.968, 8.483, 16.331], [7.915, 3.015, 15.99], [3.538, 3.638, 19.051], [7.628, 7.029, 16.673], [9.076, 0.497, 17.909], [0.189, 9.247, 18.361], [4.355, 6.98, 17.978], [10.256, 4.16, 12.585], [2.527, 6.201, 9.903], [5.2, 6.496, 15.184], [3.209, 1.983, 15.136], [5.549, 0.237, 17.768], [3.26, 9.368, 18.317], [0.669, 8.252, 10.161], [5.999, 1.31, 15.3], [2.748, 6.126, 14.04], [6.448, 7.649, 13.043]]}, "run_times": ["melt and quench of 2 cells with the learned potential PET-MAD, 64 runs (165 atoms): 3,746 to 5,618 s each on 4 vCPUs (AMD EPYC).", "r²SCAN relaxation, 124 runs (165 atoms): 135 to 843 s each on 16 vCPUs (AMD EPYC, Intel Xeon).", "HSE06 single point, 4 runs (165 atoms): 507 to 550 s each on 16 vCPUs (AMD EPYC)."]}